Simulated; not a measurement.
{"formula": "La4Sn2O", "space_group": "I4/mmm", "property": "Mössbauer parameters", "of": {"nucleus": "119Sn"}, "method": {"name": "r²SCAN", "program": "dft", "known_error": "In our tests its isomer shifts missed 27 measured ones by 0.12 mm/s on average, and its splittings were typically a quarter off, and too large for tin(II)."}, "notes": ["The parameters are for atoms at rest. Velocities are for the γ ray of 23.87 keV. The splitting has the sign of eQVzz, for the excited level's tabulated quadrupole moment Q of −132 mb (Stone, IAEA, INDC(NDS)-0833, 2021).", "The hyperfine field rests on the calculated magnetic order, leaves out its orbital and dipolar parts, and isn't given as a value. At Sb in Pd₂MnSb it was 15% too large (Phys. Rev. C 13, OSTI 7362589).", "The isomer shift is against CaSnO₃ or SnO₂, from the density at the nucleus by a straight line that is fitted to the measured shifts of 27 sites. How well it ranks similar crystals hasn't been tested.", "Spin–orbit coupling is left out, which can move the gradients at and beside Sn. In our tests it moved some heavy elements' by next to nothing, and Bi's in Bi₂Se₃ by over half.", "The gradients are those of the magnetic state, whose order, uneven filling of the orbitals or slight distortion can give a site a gradient or an asymmetry that the structure's symmetry forbids.", "The remaining notes are on the crystal's structure and ground state.", "r²SCAN can give a metal moments that are too large, or that the real one lacks, and can choose the wrong order."], "values": {"sites": {"Sn": {"isomer_shift_mm_per_s": 1.83, "quadrupole_splitting_mm_per_s": 0.33, "Vzz_1e21_V_per_m2": -3.93, "asymmetry": 0, "Vzz_axis": "along c (towards a neighbouring La)", "contact_hyperfine_field_T": null}}}, "structure": {"cell": {"a": 4.851, "c": 17.877}, "sites": [["La", "4c", 0, 0.5, 0], ["La", "4e", 0, 0, 0.1767], ["Sn", "4e", 0, 0, 0.3624], ["O", "2a", 0, 0, 0]], "relaxed_in": "r²SCAN", "starting_structure": "a calculated one from the Alexandria database"}, "ground_state": {"method": "r²SCAN", "program": "dft", "energy_above_hull_meV_per_atom": 34, "magnetic_order": "ferromagnetic"}, "notes_on_the_results": {"notes": ["At Sn the calculation gives a contact hyperfine field of −7.4 T, counted as positive along the crystal's net spin moment.", "By Löwdin's projections, Sn's valence shell holds 1.39 s and 3.24 p electrons, of which the p orbital along the axis of Vzz holds 1.09 electrons, and the two across it 1.08 each on average. These counts move charge from anions to cations, so they compare only between sites with like neighbours, and to about 0.03 electron. In our tests an imbalance of under 0.2 electron followed the gradient poorly. In a few test crystals an s electron was worth about +3.6 mm/s of shift, and a p electron −0.4."]}, "run_times": {"this_property": ["r²SCAN single point with electric field gradients, 2 runs (7 atoms, spin-polarised): 27 s (1,125 k-points) and 44 s (1,944 k-points) on 16 vCPUs (AMD EPYC).", "r²SCAN single point (7 atoms, 392 k-points, spin-polarised): 43 s on 4 vCPUs (AMD EPYC).", "Together these used 22 vCPU-minutes."]}}